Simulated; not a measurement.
{"formula": "YRh2P2", "space_group": "P4/nmm", "property": "orbital make-up of the electronic states", "method": {"name": "r²SCAN, with Löwdin's projections of the states", "program": "our DFT code", "known_error": "In our tests on 61 crystals, our DFT code and VASP agreed within 0.05 eV on a centre and 1 point on a share nine times in ten, but another choice of orbitals often changes a share by 10 to 60% of itself, and typically moves a centre by 0.1 eV, or by 0.3 for an early metal's d and 0.7 for a metal's p."}, "notes": ["Our DFT code projects the states on free atoms' orbitals, made orthogonal by Löwdin's method, and our own script averages over energy, so counts and shares are approximate.", "A shell's centre is the mean energy of the middle 80% of its filled states, over all its element's atoms, and its marks are the means around their 10% and 90% points. Its count includes its share of the bonds, so a formally empty shell has one too.", "Energies are from the Fermi level, and states are counted down to −12 eV, or −17 for Y 4d and P 3p. A shell may have gaps between its marks, so its centre is a mean and needn't be a level. Weight in a distant band can pull a mark far out, and the centre too.", "Densities of states are of both spins, and are converged to about 5%, except beside narrow peaks and in dips. Those at the Fermi level are averaged over about 0.1 eV, so beside a steep edge they take in its tail.", "The rest of the states lies in shells that aren't named, such as most elements' outer s, or in no orbital, as between the atoms. Most metals' empty p shells aren't projected on, so their neighbours' counts and shares take in part of that weight.", "The d shell of Y is wide enough to take in part of the neighbours' states, so its weight in the filled states and at the Fermi level can be too high."], "values": {"filled_shells": {"Y 4d": {"electrons_per_atom": 2.2, "centre_eV": -3.06, "lower_mark_eV": null, "upper_mark_eV": -0.5}, "Rh 4d": {"electrons_per_atom": 8.3, "centre_eV": -3.62, "lower_mark_eV": -6.3, "upper_mark_eV": -1.5}, "P 3p": {"electrons_per_atom": 3.5, "centre_eV": -4.92, "lower_mark_eV": -7.1, "upper_mark_eV": -1.2}}, "states_at_the_fermi_level_per_eV_per_atom": 0.43, "mean_states_per_eV_per_atom_in_ranges_from_the_fermi_level": {"−1.5 to 0 eV": 0.46, "−0.3 to 0 eV": 0.46, "0 to 0.3 eV": 0.44, "0 to 1.5 eV": 0.36}, "shares_at_the_fermi_level_percent": {"Rh 4d": 46, "Y 4d": 22, "P 3p": 22, "the rest": 10}, "states_at_the_fermi_level_per_eV_per_atom_of_its_element": {"Y 4d": 0.48, "Rh 4d": 0.49, "P 3p": 0.24}}, "structure": {"origin_choice": 2, "cell": {"a": 4.103, "c": 9.443}, "sites": [["Y", "2c", 0.25, 0.25, 0.2586], ["Rh", "2a", 0.75, 0.25, 0], ["Rh", "2c", 0.25, 0.25, 0.613], ["P", "2b", 0.75, 0.25, 0.5], ["P", "2c", 0.25, 0.25, 0.8604]], "relaxed_in": "r²SCAN", "starting_structure": "a calculated one from the Alexandria database"}, "ground_state": {"method": "r²SCAN", "program": "our DFT code", "energy_above_hull_meV_per_atom": 65, "magnetic_order": "none"}, "notes_on_the_results": {"notes": ["Part of Y 4d lies far down, among the s bands, which pull its lower mark down to −9.4 eV, so that isn't given as a value.", "Within 1.5 eV of the Fermi level the density of states, per eV and atom and averaged over about 0.1 eV, is highest (0.67) at the lower end of that range. Within 1.5 eV of the Fermi level it is lowest (0.25) at +0.95 eV."]}, "run_times": {"this_property": ["Our DFT code, r²SCAN single point with density of states (10 atoms, 324 k-points, 1,792-point k-mesh for the density of states): 14 s on 16 vCPUs (AMD EPYC)."]}}